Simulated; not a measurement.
{"formula": "TaRu3Al2", "space_group": "P4/mmm", "property": "relaxed structure and formation energy", "method": {"name": "r²SCAN", "program": "dft", "known_error": "On alloys and other crystals with few anions or none in our tests, it missed measured formation enthalpies by 0.05 eV per atom and volumes by 1.5% on average. Its competing phases and elements may have used any of our builds. Put on one zero, their energies agreed within 0.13 meV per atom in nine of ten, but about one magnetic run in fifty ended in another state."}, "notes": ["A learned potential took the relaxation's first steps, and DFT finished it. No distortion of lower symmetry was looked for, except any that an order of spins or orbitals brings, so the crystal may be unstable against one.", "The values with spin–orbit coupling rest on a further run, with no atom moved. All the others leave it out.", "The hull is built from a list of measured and predicted phases of these elements, in the same method. Most of those were relaxed by a learned potential and then loosely by DFT, which in a few left the potential's cell as it was.", "In our tests the cohesive energies of 22 transition metals missed by 0.4 eV per atom on average, and a compound carries its elements' errors in proportion.", "The states at the Fermi level are averaged over about 0.1 eV.", "A label such as Ru1 counts that element's sites, in the structure's order.", "The formation energy is relative to bcc Ta, hcp Ru and fcc Al.", "Our list of phases has no other structure of this formula, so none was compared."], "values": {"formation_energy_eV_per_atom": -0.744, "energy_above_hull_meV_per_atom": 52, "cohesive_energy_eV_per_atom": 6.42, "band_gap_eV": 0.0, "states_at_fermi_level_per_eV_per_atom": 0.32, "unenhanced_sommerfeld_coefficient_mJ_per_K2_per_mol_of_atoms": 0.75, "density_g_per_cm3": 10.51, "volume_Å3_per_atom": 14.17, "magnetic_order": "none", "formation_energy_with_spin_orbit_eV_per_atom": -0.746, "band_gap_with_spin_orbit_eV": 0.0, "states_at_fermi_level_with_spin_orbit_per_eV_per_atom": 0.32, "dimensions_of_bonding": 3, "is_polar": false, "nearest_neighbours_Å": {"Ru–Al": 2.59, "Ta–Ru": 2.66}, "neighbours": {"Ta": "8 Ru at 2.66 Å, 4 Ta at 3.07 Å and 2 Al at 3.10 Å", "Ru1": "8 Al at 2.59 Å and 6 Ru (2 at 2.97 and 4 at 3.07 Å)", "Ru2": "4 Ta at 2.66 Å, 4 Al at 2.67 Å and 6 Ru (1 at 2.97, 4 at 3.07 and 1 at 3.08 Å)", "Al": "8 Ru (4 at 2.59 and 4 at 2.67 Å), 5 Al (1 at 2.81 and 4 at 3.07 Å) and 1 Ta at 3.10 Å"}, "lowest_mixture_of_other_formulas": [{"formula": "TaRu6Al5", "space_group": "Cmmm", "share_of_atoms": 0.5, "formation_energy_eV_per_atom": -0.76, "structure_is_from": "Alexandria"}, {"formula": "Ru2TaAl", "space_group": "Fm-3m", "share_of_atoms": 0.5, "formation_energy_eV_per_atom": -0.833, "structure_is_from": "the Materials Project"}], "energy_above_that_mixture_meV_per_atom": 52}, "structure": {"cell": {"a": 3.072, "c": 9.01}, "sites": [["Ta", "1a", 0, 0, 0], ["Ru", "1d", 0.5, 0.5, 0.5], ["Ru", "2h", 0.5, 0.5, 0.1707], ["Al", "2g", 0, 0, 0.3439]], "relaxed_in": "r²SCAN", "before_relaxation": {"source": "a calculated one from the Alexandria database", "space_group": "P4/mmm", "cell": {"a": 3.101, "c": 9.028}, "sites": [["Ta", "1a", 0, 0, 0], ["Ru", "1d", 0.5, 0.5, 0.5], ["Ru", "2h", 0.5, 0.5, 0.1709], ["Al", "2g", 0, 0, 0.3441]]}}, "notes_on_the_results": {"notes": ["No lower state came from starting with parallel or opposed spins."]}, "run_times": {"relaxation_and_ground_state": ["The learned potential PET-MAD, first guess at the structure, which DFT may not use (6 atoms): 11 s on 4 vCPUs (AMD EPYC).", "r²SCAN single point, 12 runs: from 5 s (6 atoms, 384 k-points, light settings) to 19 s (12 atoms, 200 k-points, spin-polarised, light settings) on 4 vCPUs (AMD EPYC), summing to 1.9 min.", "r²SCAN relaxation (6 atoms, 432 k-points, 6 steps): 10 s on 4 vCPUs (AMD EPYC).", "r²SCAN single point with band energies (6 atoms, 486 k-points, bands at 234 k-points): 13 s on 4 vCPUs (AMD EPYC).", "r²SCAN single point with density of states (6 atoms, 200 k-points, 1,600-point k-mesh for the density of states): 12 s on 4 vCPUs (AMD EPYC).", "r²SCAN+SOC single point with density of states (6 atoms, 200 k-points, 1,600-point k-mesh for the density of states): 9 s on 16 vCPUs (AMD EPYC).", "Together these used 13 vCPU-minutes."]}}